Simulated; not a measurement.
{"formula": "Gd2(CO3)3", "space_group": "I2_13", "property": "electric field gradients and quadrupole couplings", "method": {"name": "r²SCAN", "program": "dft", "known_error": "In our tests on 74 crystals, none a known magnet or with a U, 83 quadrupole couplings lay typically 10% from the measured ones, but small ones can be far off, and in four salts with nearly degenerate d orbitals Fe's Mössbauer splittings were mostly 1.6 to 3 times too large."}, "notes": ["The gradients are for atoms at rest. Vzz is the tensor's principal value of largest size. A coupling is the size of eQVzz/h, for the isotope's tabulated quadrupole moment Q (Stone, IAEA, INDC(NDS)-0833, 2021). A site's number counts its element's sites in the structure's order.", "Spin–orbit coupling is left out, which can move the gradients at and beside Gd. In our tests it moved some heavy elements' by next to nothing, and Bi's in Bi₂Se₃ by over half.", "The gradient at Gd is less sure than the known error says: in our tests on three metals, Gd's was 0.4 to 1.6 times the measured one.", "The gradients are those of the magnetic state, whose order, uneven filling of the orbitals or slight distortion can give a site a gradient or an asymmetry that the structure's symmetry forbids. Where it makes a site's atoms differ, the largest is given. An NQR line leaves out the hyperfine field of that order, which would split it.", "The remaining notes are on the crystal's structure and ground state.", "The gap in r²SCAN is typically 20 to 30% too narrow, by our tests.", "r²SCAN can choose the wrong magnetic order, or give one to a crystal that really has none."], "caution": "The crystal's structure or ground state is in some doubt; see the notes after the results.", "structure": {"cell": {"a": 9.224}, "sites": [["Gd", "8a", 0.0272, 0.0272, 0.0272], ["C", "12b", 0.335, 0, 0.25], ["O", "12b", 0.4744, 0, 0.25], ["O", "24c", -0.0046, 0.129, 0.2681]], "relaxed_in": "r²SCAN", "starting_structure": "a guess, made by putting other elements into another crystal's structure, and relaxing or resizing it with learned potentials"}, "values": {"sites": {"Gd": {"Vzz_1e21_V_per_m2": 8.4, "asymmetry": 0.0, "isotope": "155Gd", "quadrupole_coupling_size_MHz": 258, "highest_NQR_line_MHz": 129}, "C": {"Vzz_1e21_V_per_m2": 2.95, "asymmetry": 0.13}, "O1": {"Vzz_1e21_V_per_m2": 10.5, "asymmetry": 0.62, "Vzz_axis": "along ⟨100⟩ (towards a neighbouring C)", "isotope": "17O", "quadrupole_coupling_size_MHz": 6.48, "highest_NQR_line_MHz": 1.83}, "O2": {"Vzz_1e21_V_per_m2": 11.0, "asymmetry": 0.64, "Vzz_axis": "towards a neighbouring C", "isotope": "17O", "quadrupole_coupling_size_MHz": 6.81, "highest_NQR_line_MHz": 1.91}}}, "ground_state": {"method": "r²SCAN", "program": "dft", "energy_above_hull_meV_per_atom": 0, "magnetic_order": "ferromagnetic", "kind_of_order_is_decided_in_this_method": false}, "notes_on_the_results": {"notes": ["By Löwdin's projections, O1's p orbital along the axis of Vzz holds 1.44 electrons, and the two across it 1.70 each on average; O2's p orbital along the axis of Vzz holds 1.43 electrons, and the two across it 1.71 each on average. These counts move charge from anions to cations, so they compare only between sites with like neighbours, and to about 0.03 electron. In our tests such counts followed large changes of a gradient, but not always those of about 10%.", "The remaining notes are on the crystal's structure and ground state.", "The magnetic order is undecided, since the lowest states are too close to rank with confidence."]}, "run_times": {"this_property": ["r²SCAN single point with electric field gradients (28 atoms, 5×5×5 k-mesh, spin-polarised): 45 s on 16 vCPUs (Intel Xeon).", "r²SCAN single point (28 atoms, 5×5×5 k-mesh, spin-polarised): 95 s on 16 vCPUs (Intel Xeon).", "Together these used 37 vCPU-minutes."]}}